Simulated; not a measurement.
{"formula": "SnGeOF2", "space_group": "C2/m", "property": "large polarons", "method": {"name": "r²SCAN+rVV10, by Fröhlich's model and Feynman's solution of it, from the band masses, the Born charges and the vibrations at Γ, with the response to a field in r²SCAN", "program": "dft", "known_error": "In our tests on six simple semiconductors and halides, the electrons' coupling lay within 20% of the value that follows from measurements in five (listed by Devreese, arXiv:cond-mat/0004497) and was half of it in CuCl (whose measured phonon we took from memory), and holes, edges of d or f bands and compounds of Pb, Bi or Po weren't tested."}, "notes": ["Spin–orbit coupling is left out. Where an edge is made of the levels of Sn, other than s levels, it can change that carrier's mass severalfold, and the other values change with the mass.", "Masses are in electron masses, at the polar phonons' energy from each band edge, and α is the Fröhlich coupling. The model leaves out short-range forces, which can trap a carrier whatever its α.", "Here k is in the reciprocal vectors of the cell that is given.", "The remaining notes are on the crystal's structure and ground state.", "The gap in r²SCAN+rVV10 is typically 20 to 30% too narrow, by our tests."], "values": {"electron_frohlich_coupling": 3.52, "electron_polaron_binding_meV": 163, "electron_polaron_mass_m_e": 3.0, "hole_frohlich_coupling": 3.88, "hole_polaron_binding_meV": 181, "hole_polaron_mass_m_e": null, "mean_longitudinal_polar_phonon_meV": 44}, "structure": {"cell": {"a": 8.972, "b": 7.93, "c": 4.856, "beta": 99.46}, "sites": [["Sn", "4g", 0, 0.2106, 0], ["Ge", "4i", 0.2717, 0, 0.5016], ["O", "4i", 0.1117, 0, 0.2104], ["F", "8j", 0.1771, 0.1693, 0.6989]], "relaxed_in": "r²SCAN+rVV10", "starting_structure": "a calculated one, made by putting other elements into a structure from the Materials Project or the Crystallography Open Database and relaxing it with the learned potential PET-OMat"}, "ground_state": {"method": "r²SCAN+rVV10", "program": "dft", "energy_above_hull_meV_per_atom": 85, "magnetic_order": "none"}, "notes_on_the_results": {"notes": ["ε∞ is 3.99 and ε₀ is 12.2, and 1/ε∞ − 1/ε₀, as a mean over directions, is 0.165. The longitudinal polar modes that screen most lie between 20 and 83 meV. One mean stands for them only roughly.", "Electrons, at a point near k = (0.03, 0.72, 0.5): the conductivity mass is 1.2, and α uses ⟨√m⟩² = 1.4. Summed over the polar modes, α is 3.52, and with a mean phonon of 44 meV the length √(ħ/2mω) is 7.9 Å. The polaron is bound by 163 meV, and its mass is 3.0. With the band's anisotropy, the coupling adds to the polaron's mass, to first order, as α = 4.10 would in a round band. By direction and band, the masses run from about 0.79 to 3.9 or more, so one mass stands for them only roughly. Another valley at Γ, 0.13 eV further from the gap, is left out.", "Holes, at a point near k = (0, 0.3, 0): the conductivity mass is 1.5, and α uses ⟨√m⟩² = 1.7. Summed over the polar modes, α is 3.88, and with a mean phonon of 44 meV the length √(ħ/2mω) is 7.1 Å. The polaron is bound by 181 meV, and its mass is 4.0. With the band's anisotropy, the coupling adds to the polaron's mass, to first order, as α = 4.33 would in a round band. By direction and band, the masses run from about 1.0 to 4.0 or more, so one mass stands for them only roughly. The band is no ellipsoid, and by a rough estimate its warping could change the polaron's mass by over a fifth. So the polaron's mass counts as no value.", "Each band within 0.12 eV of an edge is calculated out to 0.4 Å⁻¹ from it, and interpolated smoothly between the calculated directions. The conductivity mass is from the carriers' mean squared speed in those bands, by Boltzmann's weights. Their kT is set to two fifths of the phonons' energy, so that a parabolic band's current would be carried at that energy.", "For the coupling and the range of masses, a band is taken as a parabola in each direction, which understates α and the polaron's mass where it flattens further out. Where it doesn't reach the phonons' energy, the parabola is fitted where it comes nearest to that, and is rough. In the coupling, a split-off band counts by its Boltzmann factor at 300 K, or is left out if it's over 0.04 eV away and flat in some direction. A polaron's mass is the conductivity mass times the factor that Feynman's whole solution gives for the ellipsoid that best fits its band."]}, "run_times": {"this_property": ["r²SCAN+rVV10 finite-difference Γ-point phonons with their ground state (10 atoms, 60 k-points): 52 s on 16 vCPUs (Intel Xeon).", "r²SCAN DFPT permittivity and Born charges with their ground state (10 atoms, 60 k-points, further k-points of its own for the field's response): 13 s on 16 vCPUs (AMD EPYC).", "r²SCAN+rVV10 single point with band energies, 2 runs (10 atoms, 60 k-points): 21 s (bands at 197 k-points) and 25 s (bands at 393 k-points) on 16 vCPUs (Intel Xeon).", "r²SCAN+rVV10 single point with band energies, 5 runs (10 atoms, 60 k-points): from 5 s (bands at 1 k-point) to 9 s (bands at 13 k-points) on 4 vCPUs (Intel Xeon), summing to 37 s.", "Together these used 32 vCPU-minutes."]}}